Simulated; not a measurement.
{"formula": "Ba2Sr3Ag2", "space_group": "C2/m", "property": "Bader charges", "method": {"name": "r²SCAN, with Bader's analysis of the density", "program": "our DFT code", "known_error": "In our tests on over 100 crystals, our DFT code's and VASP's mean charges of an element differed by 0.01 e in the median, and by about 0.3 e at most, in perchlorates, where our DFT code's match a calculation with all the electrons."}, "notes": ["A Bader charge is not an oxidation state: in a salt it's usually smaller, and in an alloy it also counts how the atoms share the space.", "Our own script averages the atoms' charges, and gives any maximum of the density on a bond between two like atoms of a non-metal or metalloid to those atoms.", "Electrons between the atoms, as in an electride, count as an atom's unless the density has a maximum there.", "The remaining notes are on the crystal's structure and ground state.", "r²SCAN can give a metal moments that are too large, or that the real one lacks, and can choose the wrong order."], "caution": "The crystal's structure or ground state is in some doubt; see the notes after the results.", "values": {"mean_charges_e": {"Ba": 0.75, "Sr": 0.76, "Ag": -1.9}, "mean_basin_volumes_Å3": {"Ba": 44.1, "Sr": 37.4, "Ag": 55.0}}, "structure": {"cell": {"a": 14.48, "b": 4.484, "c": 10.8, "beta": 117.74}, "sites": [["Ba", "4i", 0.3321, 0, 0.1995], ["Sr", "2a", 0, 0, 0], ["Sr", "4i", 0.1209, 0, 0.4288], ["Ag", "4i", 0.3361, 0, 0.7633]], "relaxed_in": "r²SCAN", "starting_structure": "a calculated one from the Alexandria database"}, "ground_state": {"method": "r²SCAN", "program": "our DFT code", "energy_above_hull_meV_per_atom": null, "magnetic_order": "ferromagnetic", "kind_of_order_is_decided_in_this_method": false}, "notes_on_the_results": {"notes": ["The remaining notes are on the crystal's structure and ground state.", "The magnetic order is undecided, since no order with opposed spins was tried."]}, "run_times": {"this_property": ["Our DFT code, r²SCAN single point with Bader charges (7 atoms, 288 k-points, spin-polarised): 48 s on 16 vCPUs (Intel Xeon)."]}}